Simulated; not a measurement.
{"formula": "Ba2(C3O3N3)(OCN)", "space_group": "P-1", "property": "lattice thermal conductivity", "of": {"temperature_K": 600}, "method": {"name": "the phonons' Boltzmann equation with three-phonon, four-phonon and isotope scattering, and wave-like tunnelling between branches, on forces from r²SCAN", "program": "The DFT code, phono3py 4.13 and FourPhonon 1.3, with our own scripts for the force constants", "known_error": "In our tests near 300 K, some in PBEsol, crystals that were too anharmonic for this method or had imaginary modes came out at 0.3 to 4 times the measured value."}, "notes": ["An element's sites are numbered in the order in which the structure lists them.", "Wavevectors q are in the reciprocal axes of the conventional cell.", "The remaining notes are on the crystal's structure and ground state.", "A real form can lie above another if it is made at high pressure or temperature. DFT can also misrank two forms, as r²SCAN puts rutile above anatase, and hcp Co above bcc.", "The gap in r²SCAN is typically 20 to 30% too narrow, by our tests."], "caution": "Some of these results are doubtful; see the notes after them.", "values": {"conductivity_W_per_m_K": null}, "structure": {"cell": {"a": 6.937, "b": 7.123, "c": 9.141, "alpha": 83.25, "beta": 76.47, "gamma": 61.22}, "sites": [["Ba", "2i", 0.1203, 0.1906, 0.1268], ["Ba", "2i", 0.2399, 0.2156, 0.6227], ["C", "2i", 0.2063, 0.756, 0.5086], ["C", "2i", 0.2271, 0.6935, 0.1537], ["C", "2i", 0.4019, 0.4278, 0.8505], ["C", "2i", 0.4416, 0.3498, 0.2349], ["O", "2i", 0.0345, 0.8471, 0.1361], ["O", "2i", 0.1012, 0.6571, 0.5556], ["O", "2i", 0.2299, 0.3941, 0.8734], ["O", "2i", 0.4526, 0.17, 0.285], ["N", "2i", 0.2366, 0.5074, 0.2138], ["N", "2i", 0.3023, 0.8568, 0.4616], ["N", "2i", 0.3743, 0.6213, 0.7944], ["N", "2i", 0.4055, 0.7314, 0.1167]], "relaxed_in": "r²SCAN", "starting_structure": "a measured one from the Crystallography Open Database"}, "ground_state": {"method": "r²SCAN", "program": "dft", "energy_above_hull_meV_per_atom": 28, "magnetic_order": "none"}, "notes_on_the_results": {"notes": ["The conductivity isn't settled, since the calculation gives its phonons a mean width of 16.7% of their frequencies, counting none as over 100%, which is too wide for the method, whose limit is 8%. That width may be the method's error, since the crystal has stiff bonds, with phonons up to 2264 cm⁻¹, and where such bonds swing, as in a molecular ion, this method can overstate four-phonon scattering. Without four-phonon scattering, whose calculated rates are unsure once they are so high, the mean width would be 4.5%. The fitted force constants give no imaginary phonon.", "The solution itself came to 0.77 W/(m K), as a mean over directions. That and the figures below may be far off, and count as no values. In our tests, crystals that were too anharmonic mostly came out at 0.4 to 0.9 times their measured conductivities, but CuI at 4 times. The force constants were fitted to the forces in 142 randomly displaced supercells, with Born charges found by perturbation theory with r²SCAN.", "By direction, the solution came to 0.96 W/(m K) along a, 0.99 along b and 0.45 along c, and its principal values are 0.39, 0.78 and 1.13. The lowest lies 21° from c.", "The heat capacity is 2.40 MJ/(m³ K). In displacements as large as classical thermal motion's, the cubic forces are 18% of the harmonic ones. The strongest bonds set that figure, which says little of a loosely held atom. Over all the modes, most of which carry little heat, the phonons' widths are on average 16.7% of their frequencies, and would be 4.5% without four-phonon scattering. Four-phonon collisions make 35% of the scattering of those that carry the heat.", "Half of the heat is carried by phonons below 39 cm⁻¹, and nine tenths below 119, in a spectrum that reaches 2264 and whose widest gap runs from 1563 to 2222. Half is carried by free paths of over 5.7 nm, in modes that hold 0.41% of the heat capacity. Half is carried by phonons that are faster than 2.3 km/s, and half by those that live longer than 2.2 ps. These medians follow whichever modes still carry the heat, so more scattering can raise them. Those figures are of the mean over directions. In the worst one, half of the heat is carried by modes that hold 0.35% of the heat capacity, and the carriers' velocities have a median component that way of 1.3 km/s, and their lifetimes a median of 1.8 ps. In the best, those are 0.24%, 1.7 km/s and 2.1 ps.", "By frequency, in steps of 50 cm⁻¹ from zero, the shares of the heat are 68, 19, 4, 2, 1 and 1%, with 5% above 300. By branch, counted from the lowest at each wavevector, the first 6 carry 23, 32, 17, 5, 2 and 1%, and the other 78 together 18%.", "These are the 8 modes with the largest shares of the heat on this mesh of 175 wavevectors, each with its number of equivalent wavevectors, its frequency, speed and lifetime, and their joint share: branch 2 at q = (0, 0, 1/5), ×2, 17 cm⁻¹, 3.0 km/s, 8.5 ps, 5.1%; branch 2 at q = (1/7, 0, 0), ×2, 24 cm⁻¹, 2.9 km/s, 8.0 ps, 4.9%; branch 1 at q = (0, 0, 1/5), ×2, 12 cm⁻¹, 2.4 km/s, 12 ps, 4.5%; branch 3 at q = (1/7, 0, 0), ×2, 39 cm⁻¹, 4.7 km/s, 2.3 ps, 3.6%; branch 3 at q = (1/7, 0, 1/5), ×2, 42 cm⁻¹, 4.3 km/s, 2.6 ps, 3.4%; branch 2 at q = (1/7, 1/5, 0), ×2, 31 cm⁻¹, 2.8 km/s, 4.6 ps, 3.2%; branch 2 at q = (0, 1/5, 0), ×2, 30 cm⁻¹, 2.6 km/s, 5.0 ps, 2.9%; branch 2 at q = (1/7, 0, 1/5), ×2, 26 cm⁻¹, 2.8 km/s, 5.5 ps, 2.9%. The modes nearest Γ also stand for the longer waves that the mesh misses, so their shares, and those of the lowest frequencies, depend on the mesh. The four-phonon rates are sampled at random, so the lifetime and share of a mode that is scattered mostly that way can be far off.", "It would be 30% higher without four-phonon scattering, the same with one isotope of each element, and the same by relaxation times, which treat every collision as resisting the flow. Tunnelling between modes gives 62% of it, or 0.48 W/(m K), which is left out of the shares of the heat above. Our own correction for the longest sound waves, which phono3py's mesh samples poorly, gives 8% of the conductivity. In grains of 100 nm, whose walls scatter every phonon, it is 0.74 W/(m K), or 96% as much. That includes 0.48 W/(m K) of tunnelling, which was calculated again with the walls' scattering added to the modes' widths. Of the heat in those grains, tunnelling aside, half is carried below 39 cm⁻¹ and nine tenths below 137, and the lowest three branches carry 71%. With tunnelling, the conductivity within such a grain is 0.93 W/(m K) along a, 0.96 along b and 0.43 along c. Tunnelling isn't calculated again for the mean values without four-phonon scattering and with one isotope of each element, but is held at 0.48 W/(m K).", "By the fitted force constants, the lowest optical mode at Γ is 52 cm⁻¹, with 63% of its kinetic energy on Ba (49% on Ba1 and 14% on Ba2), 18% on O (11% on O4) and 11% on N; and the lowest mode of the waves that double the cell, at q = (0, 0, 1/2), is 29 cm⁻¹, with 65% of its kinetic energy on Ba (50% on Ba2 and 16% on Ba1), 13% on O and 11% on N. Under 40 cm⁻¹ the fit can be off by tens of cm⁻¹, and can hide a weak instability. A mode can be low because its atoms are heavy, so these shares needn't show which atom is held most loosely.", "At 600 K its phonons are strongly damped. Heat then also shifts their frequencies, which is left out, and can change the value by a third or more. The widths and the four-phonon share may be too high, and the conductivity too low, since the crystal has stiff bonds, with phonons up to 2264 cm⁻¹, and where such bonds swing, as in a molecular ion, this method can overstate four-phonon scattering.", "A separate calculation of its harmonic spectrum, by frozen waves, found no imaginary mode at its own wavevectors.", "The remaining notes are on the crystal's structure and ground state.", "The crystal lies 28 meV per atom above another structure of this formula, one from the Materials Project in space group R-3c."]}, "run_times": {"this_property": ["Drawing of randomly displaced supercells: 7 s on 4 vCPUs (AMD EPYC).", "r²SCAN single point, 144 runs: from 5 s (112 atoms, 2 k-points) to 30 s (140 atoms, 6 k-points) on 16 vCPUs (AMD EPYC), summing to 30 min.", "r²SCAN single point, 2 runs (84 atoms, 2 k-points): 13 s each on 4 vCPUs (AMD EPYC).", "r²SCAN DFPT permittivity and Born charges with their ground state (28 atoms, 40 k-points, further k-points of its own for the field's response): 23 s on 16 vCPUs (AMD EPYC).", "phono3py and FourPhonon, phonon Boltzmann transport with three-phonon scattering and randomly sampled four-phonon processes, after a fit of force constants to given forces (28 atoms, 175 three-phonon q-points): 25 min on 32 vCPUs (AMD EPYC).", "Together these used 21 vCPU-hours."]}}